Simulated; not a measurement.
{"formula": "Na2Ti3O7", "space_group": "P2_1/m", "property": "the gap's shift by zero-point motion and by warming, and its slope", "method": {"name": "the gap with temperature, starting from the crystal as relaxed in r²SCAN", "program": "VASP 6.6.1; our DFT code; the learned potential PET-OMAD; the learned potential PET-MAD", "settings": {"functional": "r2SCAN"}, "run_in": "r²SCAN", "in_general": "Second-order perturbation theory (Allen, Heine and Cardona, non-adiabatic) shifts the ground state's band edges by PBEsol's or r²SCAN's harmonic phonons, corrected for long polar waves. Thermal expansion comes from a learned potential, which relaxes the crystal itself, and its effect from the ground state's method. Anharmonicity, spin–orbit coupling and excitons are omitted. PBE's zero-point shifts mostly lie within 25% of measured ones (Miglio and others, 2020), and slopes are usually too gentle. A run that names no functional takes r²SCAN where the tool allows that for the crystal, and otherwise PBEsol. In our tests on 15 crystals, r²SCAN's zero-point shifts were 40% over measured ones at the median. PBEsol's shifts are ABINIT's or Quantum ESPRESSO 7.5's, with our own pseudopotentials. r²SCAN's are VASP's, from displaced supercells. Our scripts join the sums and work out α, the expansion, supercells' force constants and, outside ABINIT, the longest waves."}, "caution": "Some of these results are doubtful; see the notes after them.", "values": {"zero-point_shift_of_the_gap_with_r²SCAN's_phonons_in_meV": null, "shift_of_the_gap_at_300_K_from_the_static_crystal's_with_r²SCAN's_phonons_in_meV": null, "change_of_the_gap_with_temperature_near_300_K_with_r²SCAN's_phonons_in_meV/K": null, "change_of_the_gap_with_temperature_near_300_K_at_a_fixed_lattice_with_r²SCAN's_phonons_in_meV/K": -0.734, "zero-point_shift_of_the_gap_at_a_fixed_lattice_with_r²SCAN's_phonons_in_meV": -763, "shift_of_the_gap_at_300_K_at_a_fixed_lattice_with_r²SCAN's_phonons_in_meV": -891, "band_gap_at_300_K_with_r²SCAN's_phonons_in_eV": null, "Fröhlich_coupling_α_of_the_more_strongly_coupled_carrier_with_r²SCAN's_phonons": 8.1}, "structure": {"cell": {"a": 8.551, "b": 3.784, "c": 9.137, "beta": 101.72}, "sites": [["Na", "2e", -0.0015, 0.25, 0.1585], ["Na", "2e", 0.1811, 0.25, 0.5854], ["Ti", "2e", 0.5313, 0.25, 0.2802], ["Ti", "2e", 0.6473, 0.25, 0.985], ["Ti", "2e", 0.7496, 0.25, 0.6763], ["O", "2e", 0.3034, 0.25, 0.3171], ["O", "2e", 0.415, 0.25, 0.0436], ["O", "2e", 0.5153, 0.25, 0.7535], ["O", "2e", 0.6497, 0.25, 0.4626], ["O", "2e", 0.7189, 0.25, 0.1876], ["O", "2e", 0.8255, 0.25, 0.9087], ["O", "2e", 0.9445, 0.25, 0.6532]], "relaxed_in": "r²SCAN", "starting_structure": "a measured one from the Crystallography Open Database"}, "notes_on_the_results": {"notes": ["The gap with temperature, by the non-adiabatic theory of Allen, Heine and Cardona in VASP, with r²SCAN's electrons and harmonic phonons in the ground state's own cell. Relaxed again in this calculation, the atoms move by up to 0.02 Å. Between the ground state's band edges this calculation has a gap of 3.57 eV.", "At a fixed lattice, zero-point motion moves the valence edge (at Γ) by +382 meV and the conduction edge (at the zone-boundary point k = (0, 0, 0.5)) by −381, and so the gap by −763. At 300 K these are +453, −438 and −891 meV.", "For comparison, the long-range field of polar phonons alone would bind a hole by 434 meV (α = 6, with ⟨√m⟩² = 4.8 electron masses), and an electron by 565 meV (α = 8.1, with ⟨√m⟩² = 8.2 electron masses). That is Fröhlich's αħω, with ε∞ = 4.2, ε₀ = 23.8 and a mean polar phonon of 73 meV. The Born charges and ε∞ are by perturbation theory in our DFT code, with r²SCAN.", "The phonons' mean energy is 45 meV. The atoms' root mean square displacements along one axis at 0 and 300 K are, in pm: O 5.9 and 9.5; Na 7.7 and 16.8; Ti 3.9 and 7.4.", "The crystal distorts, or has imaginary modes at rest or under a slight strain, in the learned potential PET-OMAD, which relaxes the structure in place of DFT. The thermal expansion is left out, since in the learned potential PET-MAD, which relaxes the structure in place of DFT, the crystal's phonons, averaged over its pulls and pushes, have an imaginary mode of 50i cm⁻¹. It may be unstable, or turn so under a slight strain, but a potential can also invent such a mode.", "Without the expansion there are no totals. At a fixed lattice, the gap changes by −0.734 meV/K near 300 K.", "The phonons were calculated in one supercell, of 72 atoms and with one wave vector for its electrons, and interpolated to a mesh of 10×20×8, with a correction for longer polar waves. Halving that mesh moves the shifts at 0 and 300 K by 0 and 7 meV, and the slope by 0.02 meV/K. Another valley lies close to the valence edge, and may shift differently. A hole couples so strongly that it may well trap itself, which this theory leaves out. An electron couples so strongly that it may well trap itself, which this theory leaves out. The sum's broadening, of 20 meV, makes the polar phonons' part of the slope a tenth or two too steep."]}, "run_times": {"this_calculation": ["Our DFT code, r²SCAN single point (24 atoms, 36 k-points): 10 s on 4 vCPUs (AMD EPYC).", "Our DFT code, r²SCAN DFPT permittivity and Born charges with their ground state (24 atoms, 36 k-points, 96-point k-mesh for the field's response in a reduced basis): 1.9 min on 16 vCPUs (AMD EPYC).", "The learned potential PET-OMAD, relaxation, and quasi-harmonic phonons in supercells (24-atom unit cell): 2.0 min on 16 vCPUs (Intel Xeon).", "The learned potential PET-MAD, relaxation, and quasi-harmonic phonons in supercells (24-atom unit cell): 3.3 min on 16 vCPUs (Intel Xeon).", "Our DFT code, r²SCAN single point with band energies, 2 runs (24 atoms, 36 k-points, bands at 15 k-points): 20 to 21 s each on 4 vCPUs (Intel Xeon)."]}}